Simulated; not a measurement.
{"formula": "FeSn2", "space_group": "I4/mcm", "property": "magnetic ground state among collinear orders", "method": {"name": "r²SCAN", "program": "dft", "known_error": "On metals of V to Ni other than oxides and halides in our tests, it told rightly whether a magnet has a net moment or is an antiferromagnet in 82 of 96, made strong magnets' net moments 14% too large on average, and gave moments to 13 of 22 that have no magnetic order."}, "notes": ["The moments are spins alone, and a site's is that within a sphere whose radius is about 0.4 of its atom's shortest bond.", "The values with spin–orbit coupling rest on a further run, with no atom moved and the spins started along c. All the others leave it out.", "r²SCAN puts the magnetic metals Cr, Fe and Co too low in energy beside many of their compounds, so one that has been made can seem unstable, most of all where that element is among its competing phases. r²SCAN puts grey tin, the reference for Sn, about 0.1 eV per atom too far below white tin, the metal (against the real difference in Mehl et al., arXiv:2010.07168). So a metal's formation energy can be about 0.1 eV too high for each Sn atom, as our fit to measured intermetallics also finds, with a wide scatter. That changes its energy above the hull only where elemental Sn is a competing phase.", "r²SCAN can give a metal moments that are too large, or that the real one lacks, and can choose the wrong order."], "caution": "Some of these results are doubtful; see the notes after them.", "values": {"magnetic_order": "antiferromagnetic", "kind_of_order_is_decided_in_this_method": true, "net_moment_μB_per_formula_unit": 0.0, "site_moments_μB": {"Fe": [2.5, -2.5]}, "with_spin_orbit": {"sizes_of_spin_moments_μB": {"Fe": 2.5}}, "without_it_on_the_same_k_points": {"sizes_of_spin_moments_μB": {"Fe": 2.5}}, "list_of_orders": [{"order": "the ground state's order (spins opposed in none of the Fe–Fe pairs at 2.65 Å and all at 4.68 Å)", "energy_meV_per_magnetic_atom": -63}, {"order": "spins opposed in none of the Fe–Fe pairs at 2.65 Å and 3/4 at 4.68 Å", "energy_meV_per_magnetic_atom": -59}, {"order": "spins opposed in none of the Fe–Fe pairs at 2.65 Å and half at 4.68 Å", "energy_meV_per_magnetic_atom": -38}, {"order": "parallel spins", "energy_meV_per_magnetic_atom": 0}, {"order": "spins opposed in all of the Fe–Fe pairs at 2.65 Å and all at 4.68 Å", "energy_meV_per_magnetic_atom": 154}]}, "structure": {"cell": {"a": 6.589, "c": 5.311}, "sites": [["Fe", "4a", 0, 0, 0.25], ["Sn", "8h", 0.1611, 0.6611, 0]], "relaxed_in": "r²SCAN", "starting_structure": "a measured one from the Crystallography Open Database"}, "measured": ["The measured magnetic order is antiferromagnetic, at 300 K, by neutron diffraction, on a powder (Iyengar et al., Journal of the Physical Society of Japan, 1962).", "The measured ordered moment of its Fe atoms is 1.7 μB, at 5 K (Venturini et al., Physical Review B, 1987).", "A real order can be non-collinear, or repeat over a longer distance than any of the few arrangements that are calculated.", "An ordered moment that is measured by neutrons includes the orbital part, and in an antiferromagnet is lowered by zero-point fluctuations of the spins, while a calculated one is the spin within a sphere."], "ground_state": {"method": "r²SCAN", "program": "dft", "energy_above_hull_meV_per_atom": 124}, "notes_on_the_results": {"notes": ["By their coarse meshes of k-points, the list's energies can be several meV off.", "Spins are parallel out to 2.66 Å, and opposed in all of the Fe–Fe pairs at 4.66 Å and in none at 5.31 Å. The spins form alternating (100) layers, 3.3 Å apart.", "This is the lowest state found from 11 collinear starts. The list's distances and energies, per Fe, are from rougher runs with fewer k-points, on the structure relaxed from parallel spins. With the two compared states relaxed and with the full k-points, this state lies 63 meV per Fe below parallel spins. The list leaves out further states, from +1.5 up."]}}